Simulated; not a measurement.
{"formula": "ZrCoH3", "space_group": "Cmcm", "property": "band gap", "method": {"name": "HSE06, without phonons or spin–orbit coupling", "program": "dft", "known_error": "In our tests HSE06 closed several narrow gaps, of up to 0.3 eV, and an optical one of 0.75 eV. A zero can also be false where the real crystal has a lower symmetry."}, "notes": ["The run keeps the crystal's symmetry, so it could miss a gap that needs orbitals or charges to order.", "The remaining notes are on the crystal's structure and ground state.", "r²SCAN can give a metal moments that are too large, or that the real one lacks, and can choose the wrong order."], "caution": "The crystal's structure or ground state is in some doubt; see the notes after the results.", "structure": {"cell": {"a": 3.496, "b": 10.507, "c": 4.348}, "sites": [["Zr", "4c", 0, 0.1319, 0.25], ["Co", "4c", 0, 0.4252, 0.25], ["H", "4c", 0, 0.9249, 0.25], ["H", "8f", 0, 0.3113, 0.5019]], "relaxed_in": "r²SCAN", "starting_structure": "a calculated one from the Materials Project"}, "values": {"band_gap_eV": 0.0}, "ground_state": {"method": "r²SCAN", "program": "dft", "energy_above_hull_meV_per_atom": 0, "band_gap_eV": 0.0, "magnetic_order": "antiferromagnetic"}, "notes_on_the_results": {"notes": ["The remaining notes are on the crystal's structure and ground state.", "In its magnetic order, a distortion strains the crystal by up to 0.4% and shifts atoms by up to 0.01 Å, which is averaged out in the structure that is given."]}, "run_times": {"this_property": ["HSE06 single point with band energies, 2 runs (20 atoms, 120 k-points, bands at 11 k-points, spin-polarised): 13 to 16 min each on 16 vCPUs (AMD EPYC).", "PBEsol+U single point, 4 runs (20 atoms, 18 k-points, spin-polarised): 6 to 8 s each on 4 vCPUs (AMD EPYC), summing to 29 s.", "PBEsol+U search for the lowest filling of the orbitals (20 atoms, 18 k-points, spin-polarised, light settings): 11 s on 4 vCPUs (AMD EPYC).", "Together these used 8.0 vCPU-hours."]}}